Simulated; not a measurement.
{"formula": "CaLaY2Co", "space_group": "P4/mmm", "property": "relaxed structure and formation energy", "method": {"name": "r²SCAN", "program": "dft", "known_error": "On magnetic metals in our tests, it missed measured formation enthalpies by 0.08 eV per atom and volumes by 2% on average. Its competing phases and elements may have used any of our builds. Put on one zero, their energies agreed within 0.13 meV per atom in nine of ten, but about one magnetic run in fifty ended in another state."}, "notes": ["A learned potential took the relaxation's first steps, and DFT finished it. No distortion of lower symmetry was looked for, except any that an order of spins or orbitals brings, so the crystal may be unstable against one.", "In our tests the cohesive energies of 22 transition metals missed by 0.4 eV per atom on average, and a compound carries its elements' errors in proportion.", "The states at the Fermi level are averaged over about 0.1 eV.", "r²SCAN puts the magnetic metals Cr, Fe and Co too low in energy beside many of their compounds, so one that has been made can seem unstable, most of all where that element is among its competing phases. In our tests, the formation energies of CoSb, Co₂P, Zr₂Co, HfCo₂, FeGe, FeSi and Cr₃Si lay about 0.1 to 0.2 eV per atom above measured ones, but those of Pt's alloys with Cr or Fe (CrPt₃, FePt, FePt₃ and Fe₃Pt) lay about as far below."], "structure": {"cell": {"a": 5.496, "c": 5.342}, "sites": [["Ca", "1a", 0, 0, 0], ["La", "1c", 0.5, 0.5, 0], ["Y", "2e", 0, 0.5, 0.5], ["Co", "1d", 0.5, 0.5, 0.5]], "relaxed_in": "r²SCAN", "before_relaxation": {"source": "a calculated one from the Alexandria database", "space_group": "P4/mmm", "cell": {"a": 5.465, "c": 5.346}, "sites": [["Ca", "1a", 0, 0, 0], ["La", "1c", 0.5, 0.5, 0], ["Y", "2e", 0, 0.5, 0.5], ["Co", "1d", 0.5, 0.5, 0.5]]}}, "values": {"formation_energy_eV_per_atom": null, "cohesive_energy_eV_per_atom": 3.77, "band_gap_eV": 0.0, "states_at_fermi_level_per_eV_per_atom": 1.04, "unenhanced_sommerfeld_coefficient_mJ_per_K2_per_mol_of_atoms": 2.46, "density_g_per_cm3": 4.28, "volume_Å3_per_atom": 32.27, "magnetic_order": "antiferromagnetic", "kind_of_order_is_decided_in_this_method": true, "net_moment_μB_per_formula_unit": 0.0, "dimensions_of_bonding": 3, "is_polar": false, "nearest_neighbours_Å": {"La–Co": 2.67, "Y–Co": 2.75, "Ca–Y": 3.83}, "neighbours": {"Ca": "8 Y at 3.83 Å and 4 La at 3.89 Å [cuboctahedron]", "La": "2 Co at 2.67 Å (180° apart), 8 Y at 3.83 Å and 4 Ca at 3.89 Å", "Y": "2 Co at 2.75 Å (180° apart), 4 Ca at 3.83 Å and 4 La at 3.83 Å", "Co": "2 La at 2.67 Å and 4 Y at 2.75 Å"}, "shortest_distances_of_other_pairs_Å": {"Y–Y": 3.89}, "energy_above_hull_meV_per_atom": null}, "notes_on_the_results": {"notes": ["The energy above the hull has no value, since the competing phases weren't searched for spins that no one atom holds, which could lower them too. Nor were the elements, so the formation energy, which such spins could change by much of its size, has no value either.", "The spin density's absolute value adds up to 2.06 μB per formula unit, and the moments within atomic spheres, without their signs, to 0.93. Before it's relaxed, this state lies 4.6 meV per atom below the one without spin, and 4.7 on a finer k-mesh. Another pattern of the spins is too close in energy to rank, so the pattern is in doubt, and with it the bands near the Fermi level. DFT often gives a metal weak moments that the real one lacks, so this one's may not be real."]}, "run_times": {"relaxation_and_ground_state": ["The learned potential PET-OMat, first guess at the structure, which DFT may not use (5 atoms): 8 s on 4 vCPUs (AMD EPYC).", "r²SCAN single point, 10 runs (5 atoms): from 8 s (250 k-points, light settings) to 28 s (250 k-points, spin-polarised, light settings) on 4 vCPUs (AMD EPYC), summing to 3.0 min.", "r²SCAN relaxation (5 atoms, 250 k-points, 5 steps): 16 s on 4 vCPUs (AMD EPYC).", "r²SCAN single point, 17 runs: from 8 s (5 atoms, 128 k-points, light settings) to 2.8 min (10 atoms, 294 k-points, spin-polarised) on 4 vCPUs (Intel Xeon), summing to 15 min.", "r²SCAN relaxation (10 atoms, 128 k-points, spin-polarised, 5 steps): 71 s on 4 vCPUs (Intel Xeon).", "r²SCAN single point with band energies (10 atoms, 294 k-points, bands at 91 k-points, spin-polarised): 3.9 min on 4 vCPUs (Intel Xeon).", "Together these used 95 vCPU-minutes."]}}